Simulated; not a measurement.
{"formula": "C10H10N6", "space_group": "P-1", "property": "relaxed structure and formation energy", "method": {"name": "r²SCAN+rVV10", "program": "dft", "known_error": "On molecular and organic crystals with hydrogen in our tests, none with a Hubbard U, it put 14 formation energies 0.1 eV per atom below their measured enthalpies, and made volumes 5% too small, on average. Its competing phases and elements may have used any of our builds. Put on one zero, their energies agreed within 0.13 meV per atom in nine of ten, but about one magnetic run in fifty ended in another state."}, "notes": ["The hull is built from a list of measured and predicted phases of these elements, in the same method. Most of those were relaxed by a learned potential and then loosely by DFT, which in a few left the potential's cell as it was.", "The formation energy leaves out zero-point energy, which matters with so much hydrogen.", "The cohesive energy is relative to free atoms, and not to free molecules.", "An organic compound can lie far above the hull and still keep, since its bonds change only over high barriers.", "The groups are judged by their atoms' distances, and leave out bonds to metals.", "A label such as C1 counts that element's sites, in the structure's order.", "The formation energy is relative to graphite, H₂ molecules and N₂ molecules.", "Our list of phases has no other structure of this formula, so none was compared.", "In a crystal of molecules, the gap in r²SCAN+rVV10 was typically 35 to 45% narrower than by G₀W₀ in our tests."], "values": {"formation_energy_eV_per_atom": 0.091, "energy_above_hull_meV_per_atom": 292, "cohesive_energy_eV_per_atom": 4.88, "band_gap_eV": 4.61, "gap_is_direct": false, "least_direct_gap_eV": 4.62, "density_g_per_cm3": 1.45, "volume_Å3_per_atom": 9.45, "magnetic_order": "none", "covalent_groups_of_non_metals_per_formula_unit": {"C10H10N6": 1}, "dimensions_of_bonding": 0, "is_polar": false, "nearest_neighbours_Å": {"C–H": 1.08, "C–N": 1.33, "N–N": 1.35}, "neighbours": {"C1": "1 H at 1.09 Å and 3 N (2 at 1.44 and 1 at 1.45 Å)", "C2, C3, C5, C7, C8 and C9": "1 H at 1.08 Å, 1 N at 1.33 to 1.36 Å and 1 C at 1.37 to 1.41 Å (N–C–C 106 to 112°)", "C4, C6 and C10": "1 H at 1.08 Å and 2 C at 1.37 to 1.41 Å (C–C–C 105°)", "H1, H2, H3, H4, H5, H6, H7, H8, H9 and H10": "1 C at 1.08 to 1.09 Å", "N1, N5 and N6": "1 C at 1.33 Å and 1 N at 1.35 Å (C–N–N 104 to 105°)", "N2, N3 and N4": "1 N at 1.35 Å and 2 C at 1.36 to 1.45 Å"}, "lowest_mixture_of_other_formulas": [{"formula": "C3H6N6", "space_group": "P2_1/c", "share_of_atoms": 0.385, "formation_energy_eV_per_atom": -0.23}, {"formula": "NH3", "space_group": "P2_13", "share_of_atoms": 0.308, "formation_energy_eV_per_atom": -0.365, "structure_is_from": "the Materials Project"}, {"formula": "C", "share_of_atoms": 0.308}], "energy_above_that_mixture_meV_per_atom": 292}, "structure": {"cell": {"a": 7.573, "b": 7.685, "c": 9.377, "alpha": 97.59, "beta": 101.68, "gamma": 109.63}, "sites": [["C", "2i", 0.0631, 0.3313, 0.3126], ["C", "2i", 0.0877, 0.3016, 0.0451], ["C", "2i", 0.1763, 0.9304, 0.3426], ["C", "2i", 0.2128, 0.4148, 0.9775], ["C", "2i", 0.2372, 0.1978, 0.4979], ["C", "2i", 0.2713, 0.0325, 0.4899], ["C", "2i", 0.282, 0.8916, 0.8175], ["C", "2i", 0.3355, 0.5728, 0.0916], ["C", "2i", 0.4166, 0.7076, 0.721], ["C", "2i", 0.4599, 0.8805, 0.8183], ["H", "2i", -0.0283, 0.1653, 1.0012], ["H", "2i", 0.1202, 0.4534, 0.4057], ["H", "2i", 0.1714, 0.7941, 0.2907], ["H", "2i", 0.2131, 0.3878, 0.8618], ["H", "2i", 0.2402, 1.0002, 0.869], ["H", "2i", 0.2783, 0.3194, 0.587], ["H", "2i", 0.3569, 0.9933, 0.5769], ["H", "2i", 0.4538, 0.6953, 0.085], ["H", "2i", 0.399, 0.0149, 0.1234], ["H", "2i", 0.5153, 0.6454, 0.6896], ["N", "2i", 0.0908, 0.0253, 0.2631], ["N", "2i", 0.1295, 0.188, 0.3602], ["N", "2i", 0.1463, 0.7317, 0.7239], ["N", "2i", 0.1376, 0.3936, 0.1898], ["N", "2i", 0.226, 0.6164, 0.6639], ["N", "2i", 0.2911, 0.5599, 0.2209]], "relaxed_in": "r²SCAN+rVV10", "before_relaxation": {"source": "a measured one from the Crystallography Open Database", "space_group": "P-1", "cell": {"a": 7.722, "b": 7.895, "c": 9.414, "alpha": 99.29, "beta": 100.02, "gamma": 107.05}, "sites": [["C", "2i", 0.0661, 0.3275, 0.3134], ["C", "2i", 0.0986, 0.308, 0.0478], ["C", "2i", 0.1797, 0.9353, 0.3351], ["C", "2i", 0.2163, 0.4167, 0.9837], ["C", "2i", 0.228, 0.1888, 0.4907], ["C", "2i", 0.2606, 0.0283, 0.48], ["C", "2i", 0.2628, 0.8803, 0.8155], ["C", "2i", 0.3267, 0.5611, 0.0972], ["C", "2i", 0.397, 0.7011, 0.7165], ["C", "2i", 0.4329, 0.8649, 0.8132], ["H", "2i", 0.0039, 0.1956, 0.9996], ["H", "2i", 0.1125, 0.4332, 0.4005], ["H", "2i", 0.1807, 0.817, 0.2961], ["H", "2i", 0.2215, 0.3975, 0.8825], ["H", "2i", 0.2381, 0.9781, 0.8717], ["H", "2i", 0.2652, 0.2845, 0.5766], ["H", "2i", 0.3254, 0.9883, 0.556], ["H", "2i", 0.4231, 0.6602, 0.0842], ["H", "2i", 0.449, 0.0511, 0.1335], ["H", "2i", 0.4914, 0.6547, 0.6928], ["N", "2i", 0.1002, 0.0293, 0.256], ["N", "2i", 0.1324, 0.1862, 0.3557], ["N", "2i", 0.1354, 0.7295, 0.7227], ["N", "2i", 0.1407, 0.3887, 0.1927], ["N", "2i", 0.2166, 0.6152, 0.6603], ["N", "2i", 0.2845, 0.5477, 0.2276]]}}, "measured": ["Measured at 200 K: a = 7.722 Å, b = 7.895 Å, c = 9.414 Å, α = 99.29°, β = 100.02° and γ = 107.05° (Kerscher et al., Acta Crystallographica E, 2009; COD 2220430). The relaxed volume is 6.7% smaller. In the measured cell, the relaxed fractional coordinates put every atom but H within 0.21 Å of its measured place, and every H within 0.40 Å. A measured place of H is often rough, above all where it was found with X-rays, which hardly see H and put it too near the atom that it is bonded to."], "notes_on_the_results": {"notes": ["DFT reaches this structure both by itself and after a learned potential has taken the relaxation's first steps. No distortion of lower symmetry was looked for, except any that an order of spins or orbitals brings, so the crystal may be unstable against one.", "Its volume ends 7% smaller than in the measured structure from which it began. The calculation leaves out thermal and zero-point expansion.", "The strongest bonds, judged by their lengths, form separate C₁₀H₁₀N₆ groups, and the shortest contact between those is H–N at 2.35 Å. Between atoms other than H it is C–N at 3.27 Å.", "No moments survive from a start with parallel spins.", "The band gap is indirect, from a point near k = (−0.57, 0.17, 0.37) to a point near k = (0.27, 0.03, 0.26). At their nearest, the two edges' k-points lie 0.26 Å⁻¹ apart. The least direct gap lies at a point near k = (0.41, 0.06, 0.21). Here k is in the reciprocal axes of the conventional cell."]}, "run_times": {"relaxation_and_ground_state": ["The learned potential PET-MAD, first guess at the structure, which DFT may not use (52 atoms): 48 s on 4 vCPUs (AMD EPYC).", "r²SCAN+rVV10 single point, 2 runs (52 atoms, 18 k-points, spin-polarised): 9 to 12 s each on 16 vCPUs (AMD EPYC).", "r²SCAN+rVV10 relaxation, 5 runs (52 atoms): from 11 s (3×3×3 k-mesh, 2 steps) to 32 s (18 k-points, 16 steps) on 16 vCPUs (AMD EPYC), summing to 1.7 min.", "r²SCAN+rVV10 single point with band energies, 3 runs (52 atoms, 3×3×3 k-mesh): from 13 s (bands at 15 k-points) to 22 s (bands at 107 k-points) on 16 vCPUs (AMD EPYC), summing to 49 s.", "Together these used 49 vCPU-minutes."]}}